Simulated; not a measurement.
{"material": "amorphous SiO₂/largely crystalline HfO₂ with an oxide layer of 75% Tl and 25% La", "family": "dipole layers between amorphous silica and largely crystalline hafnia", "design": {"dopant": "Tl", "codopant": "La", "share": 25}, "added_cations_1e14_per_cm2": {"La": 1.81, "Tl": 5.44}, "method": "Learned potentials made this structure. NEP89 quenched the two films, and PET-MAD relaxed them, and then, with every mass set to 25 u, melted the middle of the stack at 5000 K, held it at 3200 K for 4.5 ps, cooled it to 1400 K in 9 ps and then to 100 K, and relaxed it. r²SCAN at 500 eV (PAW, Γ point, dipole correction) then relaxed it for up to 12 steps, towards 0.12 eV/Å. Atoms tagged 0 stayed where the potentials put them, and those tagged 2 moved as one body. The undoped stacks' and crystalline oxides' values were calculated beforehand in the DFT code, with the same PAW files. A threshold shift is the vacuum step of a blank, which is the same stack with a layer of HfO₂, less this stack's.", "check_against_measurements": "This method missed its check: for six elements, differences between mean shifts were 0.32 V off, where 0.25 was allowed and predicting no change gives 0.44. That supports a large change's direction, and not its size. The other quantities are unchecked. No measured shift was compared for Tl.", "limits": "There is no silicon channel, gate metal or fixed charge, and the layer was put at the interface by hand. The potentials have no explicit long-range electrostatics. PET-MAD's energies favour large dipoles more than r²SCAN's do, so it probably exaggerates differences between layers. The slab's free faces can set its gap. The melt's height is fixed by an assumed volume for each oxide, which the added thickness mostly repeats.", "note": "This is one small glass. Its step scatters from glass to glass by 0.6 to 1.2 V, depending on the layer, so only the mean of many is a prediction. A state's shares are as the DFT code divides it among the atoms, and another division would give other shares.", "zero_of_the_shifts": "The blank only adds HfO₂ to HfO₂, which should shift nothing, yet its vacuum step lies 0.26 ± 0.05 V from that of the stack with no layer, for an unknown cause. So the zero of these shifts is unsure by about that much, and those from the blank were mostly more negative than the measured ones.", "threshold_shift_of_all_cells_V": {"mean": -1.09, "standard_error": 0.087, "cells": 125, "mean_from_the_stack_with_no_layer": -0.82}, "r2SCAN": {"vacuum_step_hafnia_less_silica_eV": -0.485, "slab_gap_eV": 3.363, "highest_filled_state_shares": {"Si": 0.01, "O": 0.55, "Hf": 0.04, "Tl": 0.39, "La": 0.01}, "lowest_empty_state_shares": {"Si": 0.01, "O": 0.34, "Hf": 0.05, "Tl": 0.55, "La": 0.05}, "threshold_shift_V": -1.131, "largest_force_left_eV_per_angstrom": 0.071, "dopants": {"La": {"effective_coordination_number": 4.98, "oxygen_bond_angstrom": 2.378, "share_of_its_oxygens_on_Si": 0.27, "share_of_its_oxygens_on_Hf": 0.73}, "Tl": {"effective_coordination_number": 3.0, "oxygen_bond_angstrom": 2.543, "share_of_its_oxygens_on_Si": 0.31, "share_of_its_oxygens_on_Hf": 0.69}}, "Si_O_Si_bridges": 46, "oxygens_on_one_Si": 4, "O_O_bonds": 0}, "structure_from_the_learned_potentials": {"cell_angstrom": [10.5, 10.5, 29.0], "elements": "Si O Si O O O O O O Si O O O O Si Si O Si O Si O O O O Si O Si Si O O Si O O Si Si Si O O O Si O Si O O O Si Si Si Si O O O O O O O O O O O Si Si O O Si O O Si O O O O Hf O O O O O O O O O O O Hf Hf Hf O Hf O O O O O Hf Hf O O Hf O Hf O O O Hf O O O O Hf Hf O O Hf O O O O Hf Hf O O Hf Hf O O Hf O O Hf O O O Hf Hf O O O Hf O Hf O Hf O Tl O La O Tl Tl Tl O O Tl La O O Tl", "tags": "11101010110010101110000110000110000010011010110111100110111000100001110011112122211211121222111221212222121122212221211121121112211112211221222211111111111111", "positions_angstrom": [[4.864, 10.036, 12.876], [10.497, 1.034, 10.281], [2.498, 8.905, 11.429], [9.895, 1.526, 6.082], [3.456, 9.74, 17.295], [2.95, 8.216, 5.36], [3.731, 8.908, 12.502], [3.954, 6.67, 8.785], [8.729, 2.977, 12.568], [0.356, 0.686, 11.862], [7.539, 0.433, 5.313], [5.524, 9.154, 5.285], [9.807, 6.118, 11.074], [8.316, 4.594, 7.725], [6.816, 8.999, 10.814], [4.426, 3.384, 8.608], [3.493, 3.122, 12.335], [7.234, 4.531, 8.902], [2.098, 2.54, 10.155], [0.412, 2.685, 6.625], [1.203, 8.597, 7.271], [1.874, 0.763, 8.249], [1.94, 2.366, 6.208], [7.417, 6.004, 9.584], [8.176, 6.33, 10.977], [10.326, 4.081, 6.06], [7.068, 9.426, 5.755], [8.041, 10.284, 8.355], [0.317, 2.795, 8.254], [5.614, 8.402, 9.909], [2.012, 3.138, 11.646], [9.375, 7.399, 7.305], [2.1, 6.208, 6.854], [9.219, 7.242, 5.688], [4.06, 9.236, 6.014], [2.875, 1.327, 7.059], [1.017, 2.114, 12.476], [3.12, 4.274, 8.279], [8.546, 5.795, 5.363], [7.542, 3.654, 11.767], [6.293, 9.548, 12.252], [1.636, 7.568, 6.081], [7.863, 7.866, 11.284], [5.764, 4.244, 8.254], [7.572, 3.503, 10.131], [4.785, 2.431, 11.654], [8.265, 1.59, 6.19], [4.267, 8.244, 9.028], [0.623, 6.862, 10.45], [4.745, 2.838, 10.103], [7.581, 10.106, 9.895], [0.289, 7.352, 5.155], [3.415, 0.221, 6.016], [6.118, 3.055, 12.328], [1.592, 7.534, 11.601], [9.588, 9.929, 8.019], [4.919, 10.261, 14.471], [3.078, 8.899, 9.918], [9.752, 0.072, 12.775], [7.849, 1.303, 7.769], [10.303, 8.498, 8.069], [2.657, 5.803, 8.329], [1.462, 5.974, 9.405], [7.112, 9.356, 7.387], [8.732, 4.411, 6.182], [4.313, 8.902, 7.566], [8.168, 8.371, 5.154], [1.019, 1.733, 9.243], [1.66, 10.215, 11.732], [0.003, 8.112, 9.616], [4.19, 2.051, 7.705], [7.878, 3.098, 5.689], [6.502, 7.061, 19.422], [5.887, 2.847, 18.339], [7.641, 3.154, 20.041], [1.297, 4.709, 17.587], [0.742, 4.331, 23.845], [3.567, 3.21, 19.864], [4.244, 4.331, 23.846], [0.743, 9.58, 23.846], [9.495, 1.922, 21.836], [8.018, 2.994, 16.742], [2.304, 4.724, 14.706], [7.743, 9.579, 23.845], [7.821, 1.751, 18.45], [2.464, 3.492, 16.257], [9.783, 3.996, 16.84], [4.245, 9.579, 23.846], [2.865, 5.013, 19.091], [5.994, 9.897, 22.026], [5.992, 1.924, 21.836], [9.495, 9.896, 22.025], [9.25, 5.149, 15.304], [8.104, 8.286, 19.163], [0.493, 6.82, 18.304], [2.493, 8.429, 23.416], [4.24, 7.139, 23.783], [4.687, 5.458, 20.081], [9.494, 3.18, 23.418], [0.787, 5.324, 20.105], [4.244, 5.764, 22.316], [7.746, 4.33, 23.846], [7.746, 7.138, 23.786], [4.245, 1.89, 23.793], [9.459, 9.753, 19.646], [2.493, 4.649, 22.027], [2.587, 6.967, 18.595], [9.185, 0.19, 17.912], [9.494, 4.644, 22.023], [5.994, 3.179, 23.419], [9.494, 8.429, 23.417], [7.701, 5.644, 20.292], [0.744, 7.138, 23.79], [4.245, 0.517, 22.32], [2.488, 7.175, 21.832], [3.812, 4.626, 17.373], [0.744, 1.889, 23.792], [2.207, 1.879, 17.693], [4.67, 0.552, 16.33], [3.203, 8.927, 19.067], [2.496, 1.927, 21.838], [4.6, 0.871, 11.984], [9.315, 4.374, 19.877], [2.494, 3.181, 23.42], [9.733, 2.856, 18.656], [0.683, 0.571, 20.194], [2.32, 1.606, 19.627], [5.995, 4.647, 22.028], [5.995, 7.172, 21.834], [5.637, 3.537, 20.15], [0.506, 2.924, 15.636], [0.635, 8.593, 19.211], [9.358, 5.537, 18.221], [7.745, 0.514, 22.318], [0.743, 5.766, 22.316], [4.952, 8.308, 19.357], [4.204, 2.393, 15.797], [7.744, 1.888, 23.788], [0.745, 0.517, 22.319], [0.584, 7.468, 16.5], [7.746, 5.764, 22.316], [9.497, 7.172, 21.834], [5.994, 8.43, 23.416], [2.495, 9.901, 22.029], [9.698, 7.578, 14.589], [7.9, 0.495, 20.162], [10.487, 4.218, 13.634], [6.349, 6.133, 17.725], [8.055, 0.996, 14.028], [7.676, 8.973, 16.75], [3.636, 5.701, 12.86], [6.401, 0.522, 17.212], [1.494, 4.623, 11.836], [2.924, 7.081, 15.831], [6.028, 4.267, 16.549], [3.686, 0.258, 19.961], [7.589, 5.284, 12.079], [0.676, 0.253, 16.32]]}, "structure_after_r2SCAN": {"cell_angstrom": [10.5, 10.5, 29.0], "elements": "Si O Si O O O O O O Si O O O O Si Si O Si O Si O O O O Si O Si Si O O Si O O Si Si Si O O O Si O Si O O O Si Si Si Si O O O O O O O O O O O Si Si O O Si O O Si O O O O Hf O O O O O O O O O O O Hf Hf Hf O Hf O O O O O Hf Hf O O Hf O Hf O O O Hf O O O O Hf Hf O O Hf O O O O Hf Hf O O Hf Hf O O Hf O O Hf O O O Hf Hf O O O Hf O Hf O Hf O Tl O La O Tl Tl Tl O O Tl La O O Tl", "tags": "11101010110010101110000110000110000010011010110111100110111000100001110011112122211211121222111221212222121122212221211121121112211112211221222211111111111111", "positions_angstrom": [[4.773, 10.106, 12.794], [10.458, 1.021, 10.246], [2.443, 8.907, 11.407], [9.895, 1.526, 6.082], [2.984, 10.055, 17.067], [2.95, 8.216, 5.36], [3.692, 8.92, 12.458], [3.954, 6.67, 8.785], [8.657, 2.922, 12.493], [0.278, 0.679, 11.837], [7.539, 0.433, 5.313], [5.524, 9.154, 5.285], [9.763, 6.127, 11.062], [8.316, 4.594, 7.725], [6.775, 9.024, 10.828], [4.426, 3.384, 8.608], [3.412, 3.087, 12.38], [7.224, 4.535, 8.889], [2.07, 2.511, 10.186], [0.412, 2.685, 6.625], [1.203, 8.597, 7.271], [1.874, 0.763, 8.249], [1.94, 2.366, 6.208], [7.393, 6.009, 9.569], [8.127, 6.332, 10.97], [10.326, 4.081, 6.06], [7.068, 9.426, 5.755], [8.041, 10.284, 8.355], [0.317, 2.795, 8.254], [5.569, 8.439, 9.922], [1.928, 3.112, 11.678], [9.375, 7.399, 7.305], [2.1, 6.208, 6.854], [9.219, 7.242, 5.688], [4.06, 9.236, 6.014], [2.875, 1.327, 7.059], [0.911, 2.102, 12.48], [3.12, 4.274, 8.279], [8.546, 5.795, 5.363], [7.469, 3.622, 11.727], [6.24, 9.6, 12.257], [1.636, 7.568, 6.081], [7.784, 7.855, 11.302], [5.764, 4.244, 8.254], [7.531, 3.489, 10.099], [4.696, 2.446, 11.637], [8.265, 1.59, 6.19], [4.236, 8.25, 9.032], [0.601, 6.847, 10.441], [4.686, 2.92, 10.115], [7.572, 10.096, 9.892], [0.289, 7.352, 5.155], [3.415, 0.221, 6.016], [6.048, 3.037, 12.301], [1.561, 7.52, 11.596], [9.588, 9.929, 8.019], [4.71, 10.507, 14.348], [3.015, 8.888, 9.89], [9.64, 0.038, 12.689], [7.849, 1.303, 7.769], [10.303, 8.498, 8.069], [2.657, 5.803, 8.329], [1.445, 5.975, 9.387], [7.112, 9.356, 7.387], [8.732, 4.411, 6.182], [4.313, 8.902, 7.566], [8.168, 8.371, 5.154], [1.009, 1.725, 9.246], [1.591, 10.204, 11.721], [-0.014, 8.105, 9.613], [4.19, 2.051, 7.705], [7.878, 3.098, 5.689], [5.912, 7.487, 19.256], [5.282, 3.203, 18.223], [7.029, 3.604, 19.893], [0.742, 4.984, 17.498], [0.113, 4.775, 23.7], [2.954, 3.611, 19.72], [3.615, 4.775, 23.701], [0.114, 10.024, 23.701], [8.866, 2.366, 21.691], [7.44, 3.427, 16.612], [1.868, 4.911, 14.596], [7.114, 10.023, 23.7], [7.232, 2.169, 18.323], [1.946, 3.75, 16.217], [9.259, 4.342, 16.688], [3.616, 10.023, 23.701], [2.262, 5.423, 18.975], [5.365, 10.341, 21.881], [5.363, 2.368, 21.692], [8.866, 10.34, 21.88], [8.912, 5.426, 15.063], [7.515, 8.706, 19.014], [-0.103, 7.232, 18.154], [1.864, 8.873, 23.272], [3.611, 7.583, 23.638], [4.091, 5.869, 19.916], [8.866, 3.624, 23.274], [0.162, 5.784, 19.956], [3.615, 6.208, 22.171], [7.117, 4.774, 23.702], [7.117, 7.582, 23.641], [3.616, 2.334, 23.648], [8.859, 10.192, 19.518], [1.864, 5.092, 21.882], [1.981, 7.371, 18.441], [8.607, 0.622, 17.786], [8.866, 5.088, 21.878], [5.365, 3.623, 23.274], [8.866, 8.872, 23.272], [7.088, 6.086, 20.136], [0.115, 7.582, 23.645], [3.616, 0.961, 22.175], [1.859, 7.619, 21.687], [3.238, 4.992, 17.266], [0.116, 2.333, 23.647], [1.65, 2.135, 17.559], [4.228, 0.853, 16.142], [2.626, 9.333, 18.864], [1.867, 2.371, 21.693], [4.52, 0.857, 11.783], [8.7, 4.816, 19.72], [1.865, 3.625, 23.276], [9.145, 3.273, 18.548], [0.061, 0.987, 20.063], [1.708, 2.004, 19.504], [5.366, 5.091, 21.883], [5.366, 7.616, 21.689], [5.03, 3.946, 20.015], [-0.003, 3.184, 15.555], [0.015, 9.047, 18.954], [8.781, 5.927, 18.02], [7.116, 0.958, 22.174], [0.114, 6.21, 22.171], [4.336, 8.704, 19.247], [3.692, 2.692, 15.697], [7.115, 2.332, 23.643], [0.116, 0.961, 22.174], [0.084, 7.743, 16.314], [7.117, 6.208, 22.172], [8.868, 7.616, 21.689], [5.365, 8.873, 23.271], [1.866, 10.344, 21.884], [9.134, 7.818, 14.433], [7.282, 0.922, 20.019], [10.242, 4.414, 13.502], [5.767, 6.608, 17.537], [8.007, 1.041, 13.983], [7.175, 9.325, 16.605], [3.436, 5.681, 12.971], [5.883, 0.889, 17.101], [1.434, 4.613, 11.782], [2.413, 7.461, 15.709], [5.444, 4.663, 16.43], [3.049, 0.641, 19.804], [7.562, 5.252, 12.054], [0.151, 0.503, 16.256]]}, "run_times": ["melt and quench of 2 cells with the learned potential PET-MAD, 64 runs (158 atoms): 2,806 to 4,915 s each on 4 vCPUs (AMD EPYC, Intel Xeon).", "r²SCAN relaxation, 125 runs (158 atoms): 82 to 870 s each on 16 vCPUs (AMD EPYC, Intel Xeon).", "HSE06 single point, 4 runs (158 atoms): 416 to 994 s each on 16 vCPUs (AMD EPYC, Intel Xeon)."]}